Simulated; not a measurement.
{"formula": "Sc2Te2S2O13", "space_group": "P-1", "property": "refractive index and optical absorption", "method": {"name": "r²SCAN by independent particles, moved to HSE06's gap, without excitons, local fields, phonons or spin–orbit coupling", "program": "dft", "known_error": "In our tests on 54 crystals with direct gaps over 1.2 eV, it missed the refractive index measured below the gap by 3% on average, while Abbe numbers were about a quarter too high, and absorption near the edge was often only half the measured."}, "notes": ["If p, d or f levels of Te form a band edge, spin–orbit coupling mixes them, which can brighten a weak or forbidden transition, though not one that parity forbids, and can shrink the spread between polarisations.", "Coordinates of k are in the reciprocal axes of the conventional cell.", "The remaining notes are on the crystal's structure and ground state.", "The gap in r²SCAN is typically 20 to 30% too narrow, by our tests."], "structure": {"cell": {"a": 5.188, "b": 7.993, "c": 12.944, "alpha": 89.32, "beta": 87.74, "gamma": 72.42}, "sites": [["Sc", "2i", 0.0925, 0.2326, 0.3809], ["Sc", "2i", 0.2318, 0.2272, 0.8742], ["Te", "2i", 0.4383, 0.5771, 0.3696], ["Te", "2i", 0.4571, 0.4415, 0.1184], ["S", "2i", 0.1155, 0.0834, 0.1278], ["S", "2i", 0.2681, 0.0746, 0.6206], ["O", "2i", 0.0453, 0.1913, 0.2232], ["O", "2i", 0.1071, 0.9872, 0.894], ["O", "2i", 0.1161, 0.5932, 0.1335], ["O", "2i", 0.1522, 0.9354, 0.5943], ["O", "2i", 0.1447, 0.1645, 0.7171], ["O", "2i", 0.152, 0.2022, 0.044], ["O", "2i", 0.2088, 0.2099, 0.5375], ["O", "2i", 0.2502, 0.5686, 0.5717], ["O", "2i", 0.299, 0.3974, 0.3351], ["O", "2i", 0.369, 0.9409, 0.1406], ["O", "2i", 0.3876, 0.4044, 0.9598], ["O", "2i", 0.4112, 0.418, 0.7694], ["O", "2i", 0.4371, 0.9966, 0.3695]], "relaxed_in": "r²SCAN", "starting_structure": "a guess, made by putting other elements into another crystal's structure, and relaxing or resizing it with learned potentials"}, "values": {"refractive_index_at_long_wavelengths": 1.85, "electronic_permittivity": 3.43, "refractive_index_at_589_nm": 1.88, "refractive_index_at_589_nm_by_polarisation": {"at 28° from b": 1.83, "at 13° from a": 1.9, "at 8° from c": 1.92}, "birefringence_at_long_wavelengths": 0.084, "birefringence_at_589_nm": 0.095, "abbe_number": 36, "onset_of_direct_absorption_at_1_per_μm_eV": 5.29, "onset_above_band_gap_eV": 0.11, "onset_of_direct_absorption_at_10_per_μm_eV": 5.61, "direct_absorption_at_589_nm_per_μm": 0, "efficiency_of_an_ideal_solar_cell_0.5_μm_thick_by_direct_absorption_percent": 0.0}, "ground_state": {"method": "r²SCAN", "program": "dft", "energy_above_hull_meV_per_atom": 0, "magnetic_order": "none"}, "notes_on_the_results": {"notes": ["Every transition is moved up by 0.96 eV, which makes the least direct gap 5.20 eV, as in HSE06. The band gap in HSE06 is 5.17 eV, and without phonons nothing is absorbed between the two.", "The transition across r²SCAN's least direct gap, at a point near k = (0.45, 0.31, −0.03), is weak: its Kane energy 2|p|²/m is 0.04 eV, as a mean over polarisations. The first transition at that point whose mean Kane energy is 1 eV or more lies 0.73 eV higher.", "Some polarisation reaches 1 per μm at 5.23 eV, and at 5.70 eV all of them do, a spread of 0.47 eV.", "Up to 12 eV, the mean ε₂, smoothed, has peaks of 4.1 at 6.9 eV and 3.0 at 11.4 eV.", "The onsets share the error of HSE06's gap. In our tests on crystals other than halides to which it gave 4 to 6 eV, HSE06 missed 14 measured band gaps by 0.4 eV on average, nearly always too narrow, and 28 edges of absorption by as much, either way."]}, "run_times": {"this_property": ["HSE06 single point with band energies (38 atoms, 16 k-points, bands at 2 k-points): 4.9 min on 32 vCPUs (Intel Xeon).", "r²SCAN single point with independent-particle optics, 2 runs (38 atoms, 40 k-points): 30 s (1 k-point for the optics, 85 empty bands) and 18 min (131 empty bands) on 16 vCPUs (AMD EPYC).", "Together these used 7.5 vCPU-hours."]}}